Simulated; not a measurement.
{"formula": "CsAuSe", "space_group": "Cmcm", "property": "electric field gradients and quadrupole couplings", "method": {"name": "r²SCAN+rVV10", "program": "dft", "known_error": "These runs use's own PAW data, which differ from the ground state's."}, "notes": ["The gradients are for atoms at rest. Vzz is the tensor's principal value of largest size. A coupling is the size of eQVzz/h, for the isotope's tabulated quadrupole moment Q (Stone, IAEA, INDC(NDS)-0833, 2021).", "Spin–orbit coupling is left out, which can move the gradients at and beside Au. In our tests it moved some heavy elements' by next to nothing, and Bi's in Bi₂Se₃ by over half.", "The remaining notes are on the crystal's structure and ground state.", "The gap in r²SCAN+rVV10 is typically 20 to 30% too narrow, by our tests.", "With spin–orbit coupling a gap in r²SCAN+rVV10 is usually too narrow, so it needn't be nearer the real one than the gap without."], "caution": "The crystal's structure or ground state is in some doubt; see the notes after the results.", "values": {"sites": {"Cs": {"Vzz_1e21_V_per_m2": -10.1, "asymmetry": 0.68, "isotope": "133Cs", "quadrupole_coupling_size_MHz": 0.835, "highest_NQR_line_MHz": 0.17}, "Au": {"Vzz_1e21_V_per_m2": -49.9, "asymmetry": 0.13, "Vzz_axis": "towards a neighbouring Se", "isotope": "197Au", "quadrupole_coupling_size_MHz": 660, "highest_NQR_line_MHz": 331}, "Se": {"Vzz_1e21_V_per_m2": -26.9, "asymmetry": 0.12}}}, "structure": {"cell": {"a": 7.095, "b": 8.64, "c": 6.821}, "sites": [["Cs", "4c", 0, 0.3722, 0.25], ["Au", "4a", 0, 0, 0], ["Se", "4c", 0, 0.799, 0.25]], "relaxed_in": "r²SCAN+rVV10", "starting_structure": "a measured one from the Crystallography Open Database"}, "ground_state": {"method": "r²SCAN+rVV10", "program": "dft", "energy_above_hull_meV_per_atom": 0, "magnetic_order": "none"}, "notes_on_the_results": {"notes": ["Among the atoms of Au, Vzz lies along 2 different directions.", "By Löwdin's projections in the DFT code, Au's d orbitals hold 9.68 electrons, and dxy + dx²−y² − (dxz + dyz)/2 − dz² is +0.21, with z along the axis of Vzz. These counts move charge from anions to cations, so they compare only between sites with like neighbours, and to about 0.03 electron. A positive imbalance makes Vzz more positive, but uneven p orbitals, which aren't counted, often outweigh it.", "The gradient at Au is less sure than the known error says. Those of linear gold(I) were 11 to 38% too small, and those of square-planar gold(III) up to 1.9 mm/s off, most of all where the measured one is near zero.", "The remaining notes are on the crystal's structure and ground state.", "Learned potentials relaxed some other structures of this formula and put them higher, and DFT didn't calculate them, so one may still be lower."]}, "run_times": {"this_property": ["r²SCAN+rVV10 single point with electric field gradients (6 atoms, 192 k-points): 24 s on 4 vCPUs (Intel Xeon).", "r²SCAN+rVV10 single point (6 atoms, 192 k-points): 17 s on 4 vCPUs (AMD EPYC).", "Together these used 2.7 vCPU-minutes."]}}